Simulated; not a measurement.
{"formula": "BaCaPt2Sn4", "space_group": "Amm2", "property": "Bader charges", "method": {"name": "r²SCAN, with Bader's analysis of the density", "program": "our DFT code", "known_error": "In our tests on over 100 crystals, our DFT code's and VASP's mean charges of an element differed by 0.01 e in the median, and by about 0.3 e at most, in perchlorates, where our DFT code's match a calculation with all the electrons."}, "notes": ["Sites are numbered by element in the order of the structure's list, and are given only where an element's atoms differ by 0.05 e or more.", "A Bader charge is not an oxidation state: in a salt it's usually smaller, and in an alloy it also counts how the atoms share the space.", "Our own script averages the atoms' charges, and gives any maximum of the density on a bond between two like atoms of a non-metal or metalloid to those atoms.", "Electrons between the atoms, as in an electride, count as an atom's unless the density has a maximum there.", "The values leave out spin–orbit coupling."], "values": {"mean_charges_e": {"Ba": 1.21, "Ca": 1.42, "Pt": -1.42, "Sn": 0.05}, "charges_of_unlike_sites_e": {"Pt1": -1.33, "Pt2": -1.51, "Sn1": -0.02, "Sn2": 0.12}, "mean_basin_volumes_Å3": {"Ba": 26.2, "Ca": 15.9, "Pt": 27.0, "Sn": 27.0}}, "structure": {"cell": {"a": 7.636, "b": 4.419, "c": 12.102}, "sites": [["Ba", "2a", 0, 0, 0], ["Ca", "2b", 0.5, 0, 0.1226], ["Pt", "2a", 0, 0, 0.2701], ["Pt", "2b", 0.5, 0, 0.8522], ["Sn", "4c", 0.2077, 0, 0.7131], ["Sn", "4c", 0.3013, 0, 0.403]], "relaxed_in": "r²SCAN", "starting_structure": "a calculated one from the Open Quantum Materials Database"}, "ground_state": {"method": "r²SCAN", "program": "our DFT code", "energy_above_hull_meV_per_atom": 78, "magnetic_order": "none"}, "run_times": {"this_property": ["Our DFT code, r²SCAN single point with Bader charges (8 atoms, 480 k-points): 52 s on 4 vCPUs (Intel Xeon)."]}}